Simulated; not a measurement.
{"formula": "Ag15In4Sb", "space_group": "P4/mmm", "property": "electric field gradients and quadrupole couplings", "method": {"name": "r²SCAN", "program": "dft", "known_error": "In our tests on 74 crystals, 83 quadrupole couplings of various elements lay typically 10% from the measured ones, and within 25% four times in five, though small ones can be far off."}, "notes": ["The gradients are for atoms at rest. Vzz is the tensor's principal value of largest size. A coupling is the size of eQVzz/h, for the isotope's tabulated quadrupole moment Q (Stone, IAEA, INDC(NDS)-0833, 2021). A site's number counts its element's sites in the structure's order.", "Spin–orbit coupling is left out, which can move the gradients at and beside In and Sb. In our tests it moved some heavy elements' by next to nothing, and Bi's in Bi₂Se₃ by over half."], "structure": {"cell": {"a": 4.199, "c": 21.04}, "sites": [["Ag", "1a", 0, 0, 0], ["Ag", "2e", 0, 0.5, 0.5], ["Ag", "2g", 0, 0, 0.2027], ["Ag", "2g", 0, 0, 0.4009], ["Ag", "4i", 0, 0.5, 0.1039], ["Ag", "4i", 0, 0.5, 0.302], ["In", "2h", 0.5, 0.5, 0.2026], ["In", "2h", 0.5, 0.5, 0.4012], ["Sb", "1c", 0.5, 0.5, 0]], "relaxed_in": "r²SCAN", "starting_structure": "a calculated one from the Alexandria database"}, "values": {"sites": {"Ag1": {"Vzz_1e21_V_per_m2": null}, "Ag2": {"Vzz_1e21_V_per_m2": -2.83, "asymmetry": 0.03}, "Ag3": {"Vzz_1e21_V_per_m2": -3.52, "asymmetry": 0.0}, "Ag4": {"Vzz_1e21_V_per_m2": -2.74, "asymmetry": 0.0}, "Ag5": {"Vzz_1e21_V_per_m2": -1.99, "asymmetry": 0.17}, "Ag6": {"Vzz_1e21_V_per_m2": -2.89, "asymmetry": 0.13}, "In1": {"Vzz_1e21_V_per_m2": -0.99, "asymmetry": 0.0, "isotope": "115In", "quadrupole_coupling_size_MHz": 18.5, "highest_NQR_line_MHz": 3.09}, "In2": {"Vzz_1e21_V_per_m2": -0.05, "asymmetry": 0.0, "isotope": "115In", "quadrupole_coupling_size_MHz": 0.841, "highest_NQR_line_MHz": 0.14}, "Sb": {"Vzz_1e21_V_per_m2": 4.19, "asymmetry": 0.0, "Vzz_axis": "along c", "isotope": "121Sb", "quadrupole_coupling_size_MHz": 55.0, "highest_NQR_line_MHz": 16.5}}}, "ground_state": {"method": "r²SCAN", "program": "dft", "energy_above_hull_meV_per_atom": 36, "magnetic_order": "none"}, "notes_on_the_results": {"notes": ["In 10²¹ V/m², Vzz comes out as +0.56 (asymmetry 0.00) at Ag1. That isn't given as a value, since it changes much with the k-points.", "By Löwdin's projections, Sb's p orbital along the axis of Vzz holds 1.27 electrons, and the two across it 1.32 each on average. These counts move charge from anions to cations, so they compare only between sites with like neighbours, and to about 0.03 electron. In our tests an imbalance of under 0.2 electron followed the gradient poorly.", "At Ag2, Ag3, Ag4, Ag5, Ag6, In1 and In2, a coarser mesh of k-points may change the gradient by up to a quarter, or by 0.04 × 10²¹ V/m² where it is small."]}, "run_times": {"this_property": ["r²SCAN single point with electric field gradients, 2 runs (20 atoms): 36 s (288 k-points) and 46 s (484 k-points) on 16 vCPUs (Intel Xeon).", "r²SCAN single point (20 atoms, 576 k-points): 53 s on 16 vCPUs (Intel Xeon).", "Together these used 36 vCPU-minutes."]}}